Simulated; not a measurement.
{"formula": "LaCrSe3", "space_group": "Pnma", "property": "relaxed structure and formation energy", "method": {"name": "r²SCAN", "program": "dft", "known_error": "On compounds other than oxides and halides in our tests, it missed measured formation enthalpies by 0.06 eV per atom and volumes by 1.6% on average. Its competing phases and elements may have used any of our builds. Put on one zero, their energies agreed within 0.13 meV per atom in nine of ten, but about one magnetic run in fifty ended in another state."}, "notes": ["A learned potential took the relaxation's first steps, and DFT finished it. No distortion of lower symmetry was looked for, except any that an order of spins or orbitals brings, so the crystal may be unstable against one.", "The hull is built from a list of measured and predicted phases of these elements, in the same method. Most of those were relaxed by a learned potential and then loosely by DFT, which in a few left the potential's cell as it was.", "In our tests the cohesive energies of 22 transition metals missed by 0.4 eV per atom on average, and a compound carries its elements' errors in proportion.", "A label such as Se1 counts that element's sites, in the structure's order.", "Our list of phases has no other structure of this formula, so none was compared.", "Its gap is called direct or indirect in the zone of the magnetic cell, which is twice as large as the crystal's primitive cell and folds its bands.", "r²SCAN can choose the wrong magnetic order, or give one to a crystal that really has none."], "caution": "Some of these results are doubtful; see the notes after them.", "values": {"formation_energy_eV_per_atom": -1.604, "energy_above_hull_meV_per_atom": 0, "cohesive_energy_eV_per_atom": 4.6, "band_gap_eV": 0.34, "gap_is_direct": true, "least_direct_gap_eV": 0.34, "density_g_per_cm3": 6.23, "volume_Å3_per_atom": 22.81, "magnetic_order": "antiferromagnetic", "kind_of_order_is_decided_in_this_method": true, "net_moment_μB_per_formula_unit": 0.0, "dimensions_of_bonding": 3, "is_polar": false, "nearest_neighbours_Å": {"Cr–Se": 2.51, "La–Se": 3.1}, "neighbours": {"La": "9 Se at 3.10 to 3.39 Å, 1 Cr at 3.71 Å and 2 La at 4.00 Å", "Cr": "6 Se at 2.51 to 2.61 Å [CrSe₆ octahedron, angles 79 to 102°]", "Se1": "1 Cr at 2.52 Å and 4 La (2 at 3.12 and 2 at 3.13 Å)", "Se2": "2 Cr at 2.61 Å (100° apart) and 3 La (2 at 3.10 and 1 at 3.21 Å)", "Se3": "3 Cr (1 at 2.51 and 2 at 2.57 Å) and 2 La at 3.18 and 3.39 Å"}, "shortest_distances_of_other_pairs_Å": {"Cr–Cr": 3.62}, "lowest_mixture_of_other_formulas": [{"formula": "Cr2Se3", "space_group": "R-3", "share_of_atoms": 0.5, "formation_energy_eV_per_atom": -0.834, "structure_is_from": "the Materials Project"}, {"formula": "La2Se3", "space_group": "Pnma", "share_of_atoms": 0.5, "formation_energy_eV_per_atom": -2.348, "structure_is_by_analogy": true}], "energy_above_that_mixture_meV_per_atom": -13}, "structure": {"cell": {"a": 8.256, "b": 3.997, "c": 13.824}, "sites": [["La", "4c", 0.091, 0.25, 0.1717], ["Cr", "4c", 0.3394, 0.25, 0.9482], ["Se", "4c", 0.1931, 0.25, 0.788], ["Se", "4c", 0.3396, 0.25, 0.5054], ["Se", "4c", 0.487, 0.25, 0.1066]], "relaxed_in": "r²SCAN", "before_relaxation": {"source": "a calculated one from the Materials Project", "space_group": "Pnma", "cell": {"a": 8.239, "b": 3.999, "c": 13.832}, "sites": [["La", "4c", 0.0928, 0.25, 0.1716], ["Cr", "4c", 0.3394, 0.25, 0.9483], ["Se", "4c", 0.1922, 0.25, 0.7886], ["Se", "4c", 0.3398, 0.25, 0.5051], ["Se", "4c", 0.4869, 0.25, 0.1069]]}}, "measured": ["The measured magnetic order is antiferromagnetic, by neutron diffraction (Plumier and Gorochov, Journal de Physique Lettres, 1974).", "A real order can be non-collinear, or repeat over a longer distance than any of the few arrangements that are calculated."], "notes_on_the_results": {"notes": ["Through its 9 Se, La shares faces with 4 La and 1 Cr, edges with 2 La and 4 Cr, and corners with 4 La and 5 Cr. Through its 6 Se, Cr shares a face with 1 La, edges with 4 La and 4 Cr, and corners with 5 La.", "The formation energy is relative to double hcp La, antiferromagnetic bcc Cr and trigonal Se.", "The relaxed crystal is itself among the listed phases, one from the Materials Project, and the Materials Project or the COD lists a sample in its space group.", "Without a U, the gap in r²SCAN of a compound with moments on an open d shell can be several times too narrow."]}, "run_times": {"relaxation_and_ground_state": ["r²SCAN single point, 11 runs: from 32 s (20 atoms, 48 k-points, light settings) to 2.4 min (80 atoms, 16 k-points, spin-polarised, light settings) on 4 vCPUs, summing to 13 min.", "r²SCAN single point, 6 runs (spin-polarised): from 11 s (20 atoms, 48 k-points, light settings) to 75 s (40 atoms, 48 k-points) on 16 vCPUs, summing to 2.5 min.", "r²SCAN single point, 2 runs (40 atoms, 24 k-points, spin-polarised, light settings): 3 to 4 s each on one H100 GPU.", "r²SCAN relaxation (20 atoms, 48 k-points, spin-polarised, 6 steps): 38 s on 16 vCPUs (Intel Xeon).", "r²SCAN relaxation (20 atoms, 48 k-points, spin-polarised, 5 steps): 97 s on 4 vCPUs (AMD EPYC 9R45).", "r²SCAN single point with band energies (40 atoms, 48 k-points, bands at 61 k-points, spin-polarised): 1.9 min on 16 vCPUs (AMD EPYC).", "r²SCAN single point with band energies (40 atoms, 48 k-points, bands at 5 k-points, spin-polarised): 3.9 min on 4 vCPUs (Intel Xeon Platinum 8259CL).", "Together these used 2.6 vCPU-hours and 7 s of an H100."]}}